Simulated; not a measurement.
{"formula": "Ba2PuHfO6", "space_group": "R-3", "property": "effective masses", "method": {"name": "r²SCAN without spin–orbit coupling or phonons, as the bare bands' conductivity masses, averaged over each edge's carriers at 300 K", "program": "The DFT code and BoltzTraP2 26.3.1"}, "notes": ["A carrier's mass is the harmonic mean over directions.", "The distance to the next band is the least at one k-point, among the states within 0.1 eV of the edge.", "The moments are held in their order, which a real crystal may have lost at 300 K. Another order, even of nearly the same energy, can halve or double a heavy mass.", "Values are capped at 50 mₑ. A heavier mass is only rough, and the interpolation's noise can make it far too light.", "In reality an actinide's 5f bands are much changed by spin–orbit coupling and by correlation, which are left out, so the figures for any edge that is made of them are only a rough guide.", "The remaining notes are on the crystal's structure and ground state.", "A partly filled 5f shell has several states in r²SCAN, and a calculation can end in one that is up to 0.1 eV per atom above the lowest, with another gap and another ranking of the magnetic orders.", "r²SCAN puts the filled 5f levels of plutonium too high and the empty ones too low, so the real gap may be much wider than r²SCAN's, as it was by 1.5 to 2 eV in our tests of three dioxides.", "r²SCAN can choose the wrong magnetic order, or give one to a crystal that really has none."], "caution": "Some of these results are doubtful; see the notes after them.", "structure": {"cell": {"a": 6.062, "c": 14.739}, "sites": [["Ba", "6c", 0, 0, 0.2507], ["Pu", "3a", 0, 0, 0], ["Hf", "3b", 0, 0, 0.5], ["O", "18f", 0.0109, 0.4638, 0.248]], "relaxed_in": "r²SCAN", "starting_structure": "a calculated one from the Open Quantum Materials Database"}, "values": {"electron_mass_mₑ": "over 50", "electron_masses_by_direction_mₑ": {"in the ab plane": 40, "along c": "over 50"}, "electron_density_of_states_mass_mₑ": 28, "effective_density_of_conduction_states_at_300_K_per_cm3": 3.8e+21, "distance_to_the_next_conduction_band_of_its_spin_eV": 0.0, "hole_mass_mₑ": "over 50", "hole_masses_by_direction_mₑ": {"in the ab plane": "over 50", "along c": "over 50"}, "hole_density_of_states_mass_mₑ": 37, "effective_density_of_valence_states_at_300_K_per_cm3": 5.7e+21, "distance_to_the_next_valence_band_of_its_spin_eV": 0.18}, "ground_state": {"method": "r²SCAN", "program": "dft", "energy_above_hull_meV_per_atom": 23, "magnetic_order": "antiferromagnetic"}, "notes_on_the_results": {"notes": ["Electrons: 39.5 mₑ in the ab plane and 610 along c, with a harmonic mean of 57. Their density-of-states mass, with all bands and valleys, is 28.4 mₑ. At the edge's own wavevector, the next band of its spin lies 0.09 eV higher. Among the states within 0.1 eV of the edge, that vertical distance falls to zero.", "Holes: 3100 mₑ in the ab plane and 2600 along c, with a harmonic mean of 2900. Their density-of-states mass, with all bands and valleys, is 37.1 mₑ. At the edge's own wavevector, the next band of its spin lies 0.29 eV lower. Among the states within 0.1 eV of the edge, that vertical distance falls to about 0.18 eV.", "The gap of these bands, 1.26 eV, is well under HSE06's, 3.76, so their edges may be other states than the real ones, or have other shapes.", "The magnetic cell is twice as large as the crystal's primitive cell. That folds the bands, so the next band can be the same one, brought from another wavevector.", "The remaining notes are on the crystal's structure and ground state.", "The ground state's moments on plutonium are the spins alone, without the orbital moments that spin–orbit coupling brings. The real moments on plutonium, and their order, may be quite different, or they may vanish."], "on_the_method": {"known_error": "We have no test on magnets or on bands as narrow as its electrons' and holes', whose masses depend strongly on the functional, and whose real carriers often hop as small polarons."}}, "run_times": {"this_property": ["r²SCAN single point with band energies, 5 runs (20 atoms, 108 k-points, spin-polarised): from 25 s (bands at 1 k-point) to 3.1 min (bands at 320 k-points) on 16 vCPUs, summing to 8.2 min.", "BoltzTraP2, band interpolation and Boltzmann transport (20 atoms, 14 bands, 61 irreducible k-points): 8 s on 4 vCPUs (Intel Xeon).", "Together these used 2.2 vCPU-hours."]}}